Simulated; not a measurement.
{"formula": "Tl2CdSnSe4", "space_group": "I-42m", "property": "the band gap in the modified Becke–Johnson potential, a semilocal stand-in for a hybrid", "method": {"name": "the mBJ potential, starting from the crystal as relaxed in r²SCAN+rVV10", "program": "VASP 6.6.1", "run_in": "mBJ", "in_general": "Tran and Blaha's potential (2009) is made for gaps. It is self-consistent on the ground state's structure and magnetic order, without spin–orbit coupling. In our tests against measured gaps, it erred by 0.2 eV without bias for 29 common s–p semiconductors, where r²SCAN was 0.55 too low. mBJ averaged 0.7 too low for wide-gap insulators, 0.4 for empty d shells and 1.3 for copper(I). Open d shells can be far off. VASP gives the potential and its levels, and our own scripts find the band edges.", "caveats": ["The authors of mBJ fitted its two parameters to the measured band gaps of 23 solids, and this crystal may have been among them."]}, "values": {"band_gap_in_mBJ_in_eV": 1.22, "excess_of_the_least_direct_gap_over_the_band_gap_in_mBJ_in_eV": 0}, "structure": {"cell": {"a": 8.045, "c": 6.885}, "sites": [["Tl", "4c", 0, 0.5, 0], ["Cd", "2a", 0, 0, 0], ["Sn", "2b", 0, 0, 0.5], ["Se", "8i", 0.1739, 0.1739, 0.2655]], "relaxed_in": "r²SCAN+rVV10", "starting_structure": "a calculated one, made by putting other elements into a structure from the Materials Project or the Crystallography Open Database and relaxing it with the learned potential PET-OMat"}, "notes_on_the_results": {"notes": ["Band gap in mBJ, by VASP, on the structure that r²SCAN+rVV10 gave: 1.22 eV, direct, at the zone-boundary point k = (1, 0, 0). Here k is in the reciprocal axes of the conventional cell.", "The potential's strength c, which follows from the cell's mean of |∇ρ|/ρ, is 1.24. Becke and Johnson's own potential has c = 1.", "Band gap in r²SCAN+rVV10 itself, by our DFT code in the ground state: 0.92 eV, direct, at the zone-boundary point k = (1, 0, 0)."]}, "run_times": {"this_calculation": ["VASP, mBJ ground state and band-edge search (8 atoms, 5×5×5 k-mesh): 77 s on 16 vCPUs (Intel Xeon)."]}}